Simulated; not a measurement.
{"formula": "CoAsS", "space_group": "Pca2_1", "property": "large polarons", "method": {"name": "r²SCAN, by Fröhlich's model and Feynman's solution of it, from the band masses, the Born charges and the vibrations at Γ", "program": "dft", "known_error": "In our tests on six simple semiconductors and halides, the electrons' coupling lay within 20% of the value that follows from measurements in five (listed by Devreese, arXiv:cond-mat/0004497) and was half of it in CuCl (whose measured phonon we took from memory), and holes, edges of d or f bands and compounds of Pb, Bi or Po weren't tested."}, "notes": ["Spin–orbit coupling is left out. Where an edge is made of the levels of As, other than s levels, it can change that carrier's mass severalfold, and the other values change with the mass.", "Masses are in electron masses, at the polar phonons' energy from each band edge, and α is the Fröhlich coupling. The model leaves out short-range forces, which can trap a carrier whatever its α.", "Here k is in the reciprocal vectors of the cell that is given.", "The remaining notes are on the crystal's structure and ground state.", "A real form can lie above another if it is made at high pressure or temperature. DFT can also misrank two forms, as r²SCAN puts rutile above anatase, and hcp Co above bcc.", "The gap in r²SCAN is typically 20 to 30% too narrow, by our tests."], "caution": "Some of these results are doubtful; see the notes after them.", "values": {"electron_frohlich_coupling": 0.313, "electron_polaron_binding_meV": 12, "electron_polaron_mass_m_e": 3.1, "hole_frohlich_coupling": null, "hole_polaron_binding_meV": null, "hole_polaron_mass_m_e": null, "mean_longitudinal_polar_phonon_meV": 39}, "structure": {"cell": {"a": 5.561, "b": 5.567, "c": 5.556}, "sites": [["Co", "4a", 0.0051, 0.2408, 0], ["As", "4a", 0.1198, 0.6305, 0.1178], ["S", "4a", 0.1175, 0.1307, 0.3808]], "relaxed_in": "r²SCAN", "starting_structure": "a measured one from the Crystallography Open Database"}, "ground_state": {"method": "r²SCAN", "program": "dft", "energy_above_hull_meV_per_atom": 6, "magnetic_order": "none"}, "notes_on_the_results": {"notes": ["ε∞ is 18.54 and ε₀ is 22.6, and 1/ε∞ − 1/ε₀, as a mean over directions, is 0.00961. The longitudinal polar modes that screen most lie between 32 and 46 meV.", "Electrons, at a point near k = (0, 0.08, 0): the conductivity mass is 2.9, and α uses ⟨√m⟩² = 3.0, over 2 bands. Summed over the polar modes, α is 0.31, and with a mean phonon of 39 meV the length √(ħ/2mω) is 5.8 Å. The polaron is bound by 12.1 meV, and its mass is 3.1. So heavy a carrier, with so short a length, may really be a small polaron, which this model doesn't describe. Another valley at a point near k = (0.44, 0.5, 0.42), 0.11 eV further from the gap, is left out.", "Holes, at a point near k = (0.37, 0.35, 0.03): the conductivity mass is 0.54, and α uses ⟨√m⟩² = 0.57. Summed over the polar modes, α is 0.14, and with a mean phonon of 39 meV the length √(ħ/2mω) is 13.2 Å. The polaron is bound by 5.3 meV, and its mass is 0.56. None of these numbers for the holes counts as a value, since in r²SCAN another valley at a point near k = (0.36, 0, 0.38), or a flat stretch of the band, lies within 0.05 eV of their edge, and the model leaves that out.", "With so narrow a calculated gap, ε∞ and a light band's mass can be far off, and the polarons' values with them.", "The remaining notes are on the crystal's structure and ground state.", "The crystal lies 6 meV per atom above another structure of this formula, one from the Materials Project in space group Pmn2_1."]}, "run_times": {"this_property": ["r²SCAN DFPT Γ-point phonons, permittivity and Born charges with their ground state (12 atoms, 128 k-points, further k-points of its own for the field's response): 56 s on 16 vCPUs (AMD EPYC).", "r²SCAN single point with band energies, 8 runs (12 atoms, 54 k-points): from 13 s (bands at 8 k-points) to 35 s (bands at 98 k-points) on 4 vCPUs (AMD EPYC), summing to 2.3 min.", "r²SCAN single point with band energies (12 atoms, 54 k-points, bands at 393 k-points): 30 s on 16 vCPUs (AMD EPYC).", "Together these used 32 vCPU-minutes."]}}